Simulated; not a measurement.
{"formula": "Na4MoO2N2", "space_group": "P-1", "property": "effective masses", "method": {"name": "r²SCAN without spin–orbit coupling or phonons, as the bare bands' conductivity masses, averaged over each edge's carriers at 300 K", "program": "The DFT code and BoltzTraP2 26.3.1", "known_error": "We have no test on bands as narrow as its holes', whose masses depend strongly on the functional, and whose real carriers often hop as small polarons, while in our tests the electrons' masses of 12 semiconductors were 8% off HSE06's."}, "notes": ["A carrier's mass is the harmonic mean over directions.", "The distance to the next band is the least at one k-point, among the states within 0.1 eV of the edge.", "Values are capped at 50 mₑ. A heavier mass is only rough, and the interpolation's noise can make it far too light.", "Coordinates of k are in the reciprocal axes of the conventional cell.", "The remaining notes are on the crystal's structure and ground state.", "The gap in r²SCAN is typically 20 to 30% too narrow, by our tests."], "values": {"electron_mass_mₑ": 0.91, "electron_masses_by_direction_mₑ": {"at 10° from [1−10]": 0.6, "at 10° from [110]": 0.85, "at 5° from the normal to the ab plane": 2.3}, "electron_density_of_states_mass_mₑ": 1.0, "effective_density_of_conduction_states_at_300_K_per_cm3": 2.5e+19, "conduction_bottom_at": "Γ", "distance_to_the_next_conduction_band_eV": 0.38, "hole_mass_mₑ": 6.5, "hole_masses_by_direction_mₑ": {"at 3° from [1−10]": 2.6, "at 10° from [110]": 16, "at 10° from the normal to the ab plane": "over 50"}, "hole_density_of_states_mass_mₑ": 10, "effective_density_of_valence_states_at_300_K_per_cm3": 8.3e+20, "valence_top_at": "zone-boundary point k = (0.5, 0.5, 0.5)", "distance_to_the_next_valence_band_eV": 0.0}, "structure": {"cell": {"a": 5.844, "b": 5.868, "c": 8.808, "alpha": 82.9, "beta": 71.77, "gamma": 68.94}, "sites": [["Na", "2i", 0.0205, 0.2612, 0.4422], ["Na", "2i", 0.1102, 0.7226, 0.1832], ["Na", "2i", 0.2591, 0.2384, 0.0165], ["Na", "2i", 0.445, 0.2418, 0.5988], ["Mo", "2i", 0.3413, 0.7199, 0.7626], ["O", "2i", 0.1407, 0.5162, 0.8141], ["O", "2i", 0.3477, 0.8434, 0.9468], ["N", "2i", 0.2054, 0.9622, 0.6376], ["N", "2i", 0.3446, 0.4559, 0.3535]], "relaxed_in": "r²SCAN", "starting_structure": "a calculated one from the Materials Project"}, "ground_state": {"method": "r²SCAN", "program": "dft", "energy_above_hull_meV_per_atom": 0, "magnetic_order": "none"}, "notes_on_the_results": {"notes": ["Holes, whose edge lies at the zone-boundary point k = (0.5, 0.5, 0.5): 2.64 mₑ at 3° from [1−10], 15.8 at 10° from [110] and 52 at 10° from the normal to the ab plane, with a harmonic mean of 6.49. Their density-of-states mass, with all bands and valleys, is 10.3 mₑ. At the edge's own wavevector, the next band lies 0.05 eV lower. Among the states within 0.1 eV of the edge, that vertical distance falls to zero."]}, "run_times": {"this_property": ["r²SCAN single point with band energies, 5 runs (18 atoms, 32 k-points): from 14 s (bands at 99 k-points) to 19 s (bands at 320 k-points) on 16 vCPUs (AMD EPYC), summing to 82 s.", "BoltzTraP2, band interpolation and Boltzmann transport (18 atoms, 4 bands, 621 irreducible k-points): 6 s on 4 vCPUs (AMD EPYC).", "Together these used 22 vCPU-minutes."]}}